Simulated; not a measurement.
{"formula": "Cs2AgScBr6", "space_group": "Fm-3m", "property": "band gap", "method": {"name": "HSE06, without phonons or spin–orbit coupling, but for the values that name the coupling", "program": "dft"}, "values": {"band_gap_eV": 4.13, "gap_type": "indirect", "valence_top_at": "L", "conduction_bottom_at": "X", "least_direct_gap_eV": 4.3, "least_direct_gap_at": "L", "band_gap_with_spin_orbit_eV": 4.05}, "structure": {"cell": {"a": 10.91}, "sites": [["Cs", "8c", 0.25, 0.25, 0.25], ["Ag", "4a", 0, 0, 0], ["Sc", "4b", 0.5, 0.5, 0.5], ["Br", "24e", 0.2578, 0, 0]], "relaxed_in": "r²SCAN+rVV10", "starting_structure": "a calculated one from the Materials Project"}, "ground_state": {"method": "r²SCAN+rVV10", "program": "dft", "energy_above_hull_meV_per_atom": 0, "band_gap_eV": 3.18, "magnetic_order": "none"}, "notes_on_the_results": {"notes": ["The gap with spin–orbit coupling is HSE06's, less the 0.08 eV that the coupling takes from the gap in r²SCAN on this structure."], "on_the_method": {"known_error": "In our tests on ten ionic halides to which it gave 4 to 6 eV, HSE06 was 1.1 to 2.6 eV narrower than the measured band gap."}}, "run_times": {"this_property": ["HSE06 single point with band energies (10 atoms, 16 k-points, bands at 2 k-points): 8 s on 16 vCPUs (AMD EPYC).", "r²SCAN single point, 2 runs (10 atoms): 5 s (3×3×3 k-mesh) and 6 s (5×5×5 k-mesh) on 4 vCPUs (AMD EPYC).", "r²SCAN single point with band energies, 2 runs (10 atoms, 3×3×3 k-mesh): 6 s (bands at 7 k-points) and 7 s (bands at 22 k-points) on 4 vCPUs.", "r²SCAN+SOC single point with band energies (10 atoms, 3×3×3 k-mesh, with a search for the band edges over many further k-points): 4 s on 16 vCPUs (AMD EPYC).", "Together these used 4.8 vCPU-minutes.", "Of these, the runs added for a study of the band edges with spin–orbit coupling (methods run: r²SCAN, r²SCAN+SOC) used 2.7 vCPU-minutes.", "A calculation may also rest on runs that weren't added for it."]}}